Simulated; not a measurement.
{"material": "amorphous Y₀.₆Zn₀.₄O₁.₃ on GaN", "family": "amorphous insulators on GaN and silicon carbide", "design": {"channel": "GaN", "host": "Y", "guest": "Zn", "share": 0.4, "nitrogen": 0}, "what": "one periodic stack of amorphous Y₀.₆Zn₀.₄O₁.₃ and GaN(0001), with two interfaces", "formula": "Ga120Y30Zn20H18N120O74", "method": "Quenched from the melt with the learned potential PET-MAD, and partly relaxed in r²SCAN with the channel's inner planes held. The barriers use this stack's line-up, HSE06 edges for the channel, and dielectric-dependent PBE0 edges for the vibrating glass. The channel is two mirrored halves, whose backs are capped with hydrogen and face each other across a gap.", "check_against_measurements": {"summary": "Barriers for holes were compared with 18 photoemission values from three groups, mostly of simple oxides on GaN. A change of insulator within one group's values was 0.63 eV off, against 1.03 eV for predicting no change, but among the metal oxides alone it was hardly better than predicting no change. Barriers for electrons failed the same check (1.6 eV off, no better than no change), and oxynitrides, the interface's own dipole and the other properties are unchecked.", "properties": {"barrier for holes": {"bar": "missed, with an error in a change of 0.63 eV, where 0.5 was allowed and predicting no change gives 1.03", "least_change_taken_as_resolved": "0.65 eV"}}, "failed": {"barrier for electrons": "an error in a change of 1.63 eV, against a bar of 0.50 and 1.60 for predicting no change"}}, "known_limit": "Against 12 measured cases on GaN and SiC, ten of this method's conduction edges were within about 0.8 eV, as often high as low. MgO's was about 3 eV too low, and that of an oxide of Al and Ti 1.5 eV too high. So a change in the barrier for electrons between insulators was no better than predicting none.", "caveats": ["By our own rule, a cell is partly crystallised if its cations' strongest Bragg peak is over half a perfect crystal's. Glassy ones have 0.15 to 0.4 of it, and some lie between.", "The hybrid's gaps of these glasses can miss those of real films by about 2 eV either way. Silica's is 9.9 eV against a measured 8.9 (Afanas'ev and Stesmans, 2000), and MgO's barriers on GaN are 2.3 eV for holes and 0.1 for electrons, against a measured 1.2 and 2.8 (Supardan and colleagues, 2019)."], "quench_ps": 13.8, "partly_crystallised": false, "strongest_bragg_peak_of_the_cations": 0.277, "barriers_ev": {"electrons": 0.153, "holes": 1.458}, "r2scan_gap_at_one_k_point_ev": 2.209, "largest_force_left_ev_angstrom": 0.061, "structure_from_learned_potential": {"lattice_angstrom": [[9.567, 5.524, 0.0], [-9.567, 5.524, 0.0], [0.0, 0.0, 47.629]], "sites_fractional": [["Ga", 0.0095, 0.5027, 0.5909], ["Ga", 0.1647, 0.8318, 0.5888], ["Ga", 0.9926, 0.9936, 0.5904], ["Ga", 0.162, 0.3276, 0.5876], ["Ga", 0.3344, 0.6714, 0.5876], ["Ga", 0.3328, 0.1633, 0.5905], ["Ga", 0.4974, 0.503, 0.5899], ["Ga", 0.6692, 0.8352, 0.5868], ["Ga", 0.5012, 0.0044, 0.5892], ["Ga", 0.6674, 0.3345, 0.5907], ["Ga", 0.8252, 0.6617, 0.591], ["Ga", 0.8348, 0.1739, 0.5881], ["N", 0.1672, 0.6687, 0.575], ["N", 0.3322, 0.9995, 0.5758], ["N", 0.1646, 0.1592, 0.5763], ["N", 0.3307, 0.4994, 0.5757], ["N", 0.5023, 0.8378, 0.575], ["N", 0.4985, 0.3338, 0.5773], ["N", 0.6641, 0.6651, 0.5752], ["N", 0.8346, 0.005, 0.5752], ["N", 0.6651, 0.1698, 0.5754], ["N", 0.8368, 0.5003, 0.5775], ["N", 0.9942, 0.8284, 0.5765], ["N", 0.0014, 0.3363, 0.5745], ["Ga", 0.166, 0.6664, 0.5345], ["Ga", 0.3332, 0.0001, 0.5348], ["Ga", 0.1664, 0.1649, 0.535], ["Ga", 0.3334, 0.5, 0.5347], ["Ga", 0.5003, 0.8344, 0.5343], ["Ga", 0.4998, 0.3332, 0.5355], ["Ga", 0.6666, 0.6659, 0.5345], ["Ga", 0.8344, 0.0012, 0.5345], ["Ga", 0.6663, 0.1672, 0.5347], ["Ga", 0.8343, 0.5001, 0.5358], ["Ga", 0.9988, 0.8325, 0.5353], ["Ga", 0.0003, 0.3343, 0.5342], ["N", 0.0, 0.5, 0.5211], ["N", 0.1667, 0.8333, 0.5211], ["N", 0.0, 0.0, 0.5211], ["N", 0.1667, 0.3333, 0.5211], ["N", 0.3333, 0.6667, 0.5211], ["N", 0.3333, 0.1667, 0.5211], ["N", 0.5, 0.5, 0.5211], ["N", 0.6667, 0.8333, 0.5211], ["N", 0.5, 0.0, 0.5211], ["N", 0.6667, 0.3333, 0.5211], ["N", 0.8333, 0.6667, 0.5211], ["N", 0.8333, 0.1667, 0.5211], ["Ga", 0.0, 0.5, 0.48], ["Ga", 0.1667, 0.8333, 0.48], ["Ga", 0.0, 0.0, 0.48], ["Ga", 0.1667, 0.3333, 0.48], ["Ga", 0.3333, 0.6667, 0.48], ["Ga", 0.3333, 0.1667, 0.48], ["Ga", 0.5, 0.5, 0.48], ["Ga", 0.6667, 0.8333, 0.48], ["Ga", 0.5, 0.0, 0.48], ["Ga", 0.6667, 0.3333, 0.48], ["Ga", 0.8333, 0.6667, 0.48], ["Ga", 0.8333, 0.1667, 0.48], ["N", 0.1667, 0.6667, 0.4666], ["N", 0.3333, 1.0, 0.4666], ["N", 0.1667, 0.1667, 0.4666], ["N", 0.3333, 0.5, 0.4666], ["N", 0.5, 0.8333, 0.4666], ["N", 0.5, 0.3333, 0.4666], ["N", 0.6667, 0.6667, 0.4666], ["N", 0.8333, 1.0, 0.4666], ["N", 0.6667, 0.1667, 0.4666], ["N", 0.8333, 0.5, 0.4666], ["N", 0.0, 0.8333, 0.4666], ["N", 1.0, 0.3333, 0.4666], ["Ga", 0.1667, 0.6667, 0.4255], ["Ga", 0.3333, 1.0, 0.4255], ["Ga", 0.1667, 0.1667, 0.4255], ["Ga", 0.3333, 0.5, 0.4255], ["Ga", 0.5, 0.8333, 0.4255], ["Ga", 0.5, 0.3333, 0.4255], ["Ga", 0.6667, 0.6667, 0.4255], ["Ga", 0.8333, 1.0, 0.4255], ["Ga", 0.6667, 0.1667, 0.4255], ["Ga", 0.8333, 0.5, 0.4255], ["Ga", 0.0, 0.8333, 0.4255], ["Ga", 1.0, 0.3333, 0.4255], ["N", 0.0, 0.5, 0.4121], ["N", 0.1667, 0.8333, 0.4121], ["N", 0.0, 0.0, 0.4121], ["N", 0.1667, 0.3333, 0.4121], ["N", 0.3333, 0.6667, 0.4121], ["N", 0.3333, 0.1667, 0.4121], ["N", 0.5, 0.5, 0.4121], ["N", 0.6667, 0.8333, 0.4121], ["N", 0.5, 0.0, 0.4121], ["N", 0.6667, 0.3333, 0.4121], ["N", 0.8333, 0.6667, 0.4121], ["N", 0.8333, 0.1667, 0.4121], ["Ga", 0.0, 0.5, 0.371], ["Ga", 0.1667, 0.8333, 0.371], ["Ga", 0.0, 0.0, 0.371], ["Ga", 0.1667, 0.3333, 0.371], ["Ga", 0.3333, 0.6667, 0.371], ["Ga", 0.3333, 0.1667, 0.371], ["Ga", 0.5, 0.5, 0.371], ["Ga", 0.6667, 0.8333, 0.371], ["Ga", 0.5, 0.0, 0.371], ["Ga", 0.6667, 0.3333, 0.371], ["Ga", 0.8333, 0.6667, 0.371], ["Ga", 0.8333, 0.1667, 0.371], ["N", 0.1667, 0.6667, 0.3575], ["N", 0.3333, 1.0, 0.3575], ["N", 0.1667, 0.1667, 0.3575], ["N", 0.3333, 0.5, 0.3575], ["N", 0.5, 0.8333, 0.3575], ["N", 0.5, 0.3333, 0.3575], ["N", 0.6667, 0.6667, 0.3575], ["N", 0.8333, 1.0, 0.3575], ["N", 0.6667, 0.1667, 0.3575], ["N", 0.8333, 0.5, 0.3575], ["N", 0.0, 0.8333, 0.3575], ["N", 1.0, 0.3333, 0.3575], ["H", 0.3333, 1.0, 0.3361], ["H", 0.1667, 0.1667, 0.3361], ["H", 0.3333, 0.5, 0.3361], ["H", 0.5, 0.8333, 0.3361], ["H", 0.6667, 0.6667, 0.3361], ["H", 0.6667, 0.1667, 0.3361], ["H", 0.8333, 0.5, 0.3361], ["H", 0.0, 0.8333, 0.3361], ["H", 1.0, 0.3333, 0.3361], ["Ga", 0.0087, 0.5037, 0.0004], ["Ga", 0.1656, 0.8342, 0.9981], ["Ga", 0.0026, 0.0037, 0.0007], ["Ga", 0.1719, 0.3327, 0.9988], ["Ga", 0.3356, 0.668, 0.9993], ["Ga", 0.3348, 0.1625, 0.0], ["Ga", 0.5045, 0.5012, 0.9994], ["Ga", 0.6673, 0.8357, 0.9992], ["Ga", 0.4996, 0.997, 1.0], ["Ga", 0.6678, 0.3331, 0.0074], ["Ga", 0.835, 0.6699, 0.9989], ["Ga", 0.8363, 0.1677, 0.9993], ["N", 0.1706, 0.6717, 0.0134], ["N", 0.3338, 0.9975, 0.0136], ["N", 0.1719, 0.1684, 0.0137], ["N", 0.3371, 0.4995, 0.013], ["N", 0.5008, 0.8329, 0.0139], ["N", 0.5011, 0.3339, 0.0139], ["N", 0.6685, 0.668, 0.0129], ["N", 0.8331, 0.0015, 0.0135], ["N", 0.6685, 0.1662, 0.0136], ["N", 0.8364, 0.5018, 0.0128], ["N", 0.0, 0.8336, 0.0133], ["N", 0.0039, 0.3327, 0.013], ["Ga", 0.1684, 0.6687, 0.0542], ["Ga", 0.3328, 0.999, 0.0542], ["Ga", 0.1673, 0.1671, 0.0544], ["Ga", 0.3335, 0.5, 0.0539], ["Ga", 0.4999, 0.8326, 0.0543], ["Ga", 0.4979, 0.3334, 0.0553], ["Ga", 0.667, 0.6672, 0.054], ["Ga", 0.8331, 0.9998, 0.0543], ["Ga", 0.6668, 0.1644, 0.0552], ["Ga", 0.8358, 0.5027, 0.055], ["Ga", 0.0008, 0.8337, 0.0541], ["Ga", 0.0009, 0.3328, 0.0541], ["N", 0.0, 0.5, 0.068], ["N", 0.1667, 0.8333, 0.068], ["N", 0.0, 0.0, 0.068], ["N", 0.1667, 0.3333, 0.068], ["N", 0.3333, 0.6667, 0.068], ["N", 0.3333, 0.1667, 0.068], ["N", 0.5, 0.5, 0.068], ["N", 0.6667, 0.8333, 0.068], ["N", 0.5, 0.0, 0.068], ["N", 0.6667, 0.3333, 0.068], ["N", 0.8333, 0.6667, 0.068], ["N", 0.8333, 0.1667, 0.068], ["Ga", 0.0, 0.5, 0.1091], ["Ga", 0.1667, 0.8333, 0.1091], ["Ga", 0.0, 0.0, 0.1091], ["Ga", 0.1667, 0.3333, 0.1091], ["Ga", 0.3333, 0.6667, 0.1091], ["Ga", 0.3333, 0.1667, 0.1091], ["Ga", 0.5, 0.5, 0.1091], ["Ga", 0.6667, 0.8333, 0.1091], ["Ga", 0.5, 0.0, 0.1091], ["Ga", 0.6667, 0.3333, 0.1091], ["Ga", 0.8333, 0.6667, 0.1091], ["Ga", 0.8333, 0.1667, 0.1091], ["N", 0.1667, 0.6667, 0.1225], ["N", 0.3333, 1.0, 0.1225], ["N", 0.1667, 0.1667, 0.1225], ["N", 0.3333, 0.5, 0.1225], ["N", 0.5, 0.8333, 0.1225], ["N", 0.5, 0.3333, 0.1225], ["N", 0.6667, 0.6667, 0.1225], ["N", 0.8333, 1.0, 0.1225], ["N", 0.6667, 0.1667, 0.1225], ["N", 0.8333, 0.5, 0.1225], ["N", 0.0, 0.8333, 0.1225], ["N", 1.0, 0.3333, 0.1225], ["Ga", 0.1667, 0.6667, 0.1636], ["Ga", 0.3333, 1.0, 0.1636], ["Ga", 0.1667, 0.1667, 0.1636], ["Ga", 0.3333, 0.5, 0.1636], ["Ga", 0.5, 0.8333, 0.1636], ["Ga", 0.5, 0.3333, 0.1636], ["Ga", 0.6667, 0.6667, 0.1636], ["Ga", 0.8333, 1.0, 0.1636], ["Ga", 0.6667, 0.1667, 0.1636], ["Ga", 0.8333, 0.5, 0.1636], ["Ga", 0.0, 0.8333, 0.1636], ["Ga", 1.0, 0.3333, 0.1636], ["N", 0.0, 0.5, 0.177], ["N", 0.1667, 0.8333, 0.177], ["N", 0.0, 0.0, 0.177], ["N", 0.1667, 0.3333, 0.177], ["N", 0.3333, 0.6667, 0.177], ["N", 0.3333, 0.1667, 0.177], ["N", 0.5, 0.5, 0.177], ["N", 0.6667, 0.8333, 0.177], ["N", 0.5, 0.0, 0.177], ["N", 0.6667, 0.3333, 0.177], ["N", 0.8333, 0.6667, 0.177], ["N", 0.8333, 0.1667, 0.177], ["Ga", 0.0, 0.5, 0.2181], ["Ga", 0.1667, 0.8333, 0.2181], ["Ga", 0.0, 0.0, 0.2181], ["Ga", 0.1667, 0.3333, 0.2181], ["Ga", 0.3333, 0.6667, 0.2181], ["Ga", 0.3333, 0.1667, 0.2181], ["Ga", 0.5, 0.5, 0.2181], ["Ga", 0.6667, 0.8333, 0.2181], ["Ga", 0.5, 0.0, 0.2181], ["Ga", 0.6667, 0.3333, 0.2181], ["Ga", 0.8333, 0.6667, 0.2181], ["Ga", 0.8333, 0.1667, 0.2181], ["N", 0.1667, 0.6667, 0.2316], ["N", 0.3333, 1.0, 0.2316], ["N", 0.1667, 0.1667, 0.2316], ["N", 0.3333, 0.5, 0.2316], ["N", 0.5, 0.8333, 0.2316], ["N", 0.5, 0.3333, 0.2316], ["N", 0.6667, 0.6667, 0.2316], ["N", 0.8333, 1.0, 0.2316], ["N", 0.6667, 0.1667, 0.2316], ["N", 0.8333, 0.5, 0.2316], ["N", 0.0, 0.8333, 0.2316], ["N", 1.0, 0.3333, 0.2316], ["H", 0.3333, 1.0, 0.253], ["H", 0.1667, 0.1667, 0.253], ["H", 0.3333, 0.5, 0.253], ["H", 0.5, 0.8333, 0.253], ["H", 0.6667, 0.6667, 0.253], ["H", 0.6667, 0.1667, 0.253], ["H", 0.8333, 0.5, 0.253], ["H", 0.0, 0.8333, 0.253], ["H", 1.0, 0.3333, 0.253], ["O", 0.1608, 0.8318, 0.6276], ["Y", 0.3205, 0.9567, 0.656], ["Zn", 0.8657, 0.3629, 0.9453], ["O", 0.6816, 0.7366, 0.7876], ["O", 0.184, 0.3303, 0.9596], ["Zn", 0.9405, 0.431, 0.7636], ["Y", 0.9838, 0.2548, 0.7118], ["O", 0.4065, 0.3611, 0.7503], ["O", 0.8409, 0.9677, 0.9151], ["O", 0.0044, 0.0228, 0.963], ["Y", 0.3405, 0.6738, 0.8748], ["Y", 0.6587, 0.0047, 0.9329], ["Zn", 0.5076, 0.8432, 0.6389], ["O", 0.0434, 0.8577, 0.8902], ["O", 0.4173, 0.3181, 0.8858], ["Y", 0.5153, 0.814, 0.7758], ["Y", 0.8087, 0.0377, 0.6533], ["O", 0.4968, 0.0031, 0.6283], ["Y", 0.3551, 0.3093, 0.9347], ["O", 0.9952, 0.0546, 0.8035], ["Y", 0.8243, 0.349, 0.8865], ["O", 0.1625, 0.234, 0.7234], ["O", 0.411, 0.6371, 0.7394], ["O", 0.3175, 0.8396, 0.7799], ["O", 0.1203, 0.2756, 0.853], ["O", 0.5898, 0.4712, 0.6949], ["O", 0.9238, 0.0333, 0.751], ["O", 0.1519, 0.6076, 0.8392], ["O", 0.4932, 0.5098, 0.6291], ["O", 0.4351, 0.6148, 0.6796], ["Y", 0.5038, 0.6612, 0.9363], ["Zn", 0.1376, 0.1423, 0.8305], ["O", 0.04, 0.5036, 0.6294], ["O", 0.3755, 0.0068, 0.9052], ["O", 0.5814, 0.4167, 0.8196], ["O", 0.5082, 0.1667, 0.7149], ["Zn", 0.7028, 0.5346, 0.9361], ["Y", 0.5789, 0.5056, 0.8626], ["O", 0.9356, 0.576, 0.6843], ["Y", 0.985, 0.859, 0.9365], ["Y", 0.0235, 0.9714, 0.7145], ["O", 0.9524, 0.772, 0.7418], ["O", 0.9741, 0.0944, 0.6836], ["O", 0.3036, 0.5071, 0.9098], ["Y", 0.2466, 0.4953, 0.6497], ["O", 0.5066, 0.0001, 0.9619], ["Zn", 0.1159, 0.617, 0.7005], ["O", 0.1402, 0.4557, 0.6934], ["O", 0.9854, 0.3551, 0.9126], ["O", 0.6808, 0.9749, 0.8039], ["Y", 0.1475, 0.1425, 0.652], ["Y", 0.9119, 0.8532, 0.7802], ["O", 0.7978, 0.2094, 0.685], ["Y", 0.2452, 0.0584, 0.8827], ["Zn", 0.5108, 0.9986, 0.8795], ["Y", 0.516, 0.5064, 0.7845], ["Zn", 0.7208, 0.8239, 0.8909], ["O", 0.5312, 0.814, 0.9014], ["Y", 0.8652, 0.1446, 0.7828], ["O", 0.3355, 0.6506, 0.9613], ["Y", 0.8034, 0.6006, 0.7151], ["O", 0.3375, 0.1518, 0.631], ["O", 0.1689, 0.1586, 0.9109], ["Y", 0.4989, 0.3483, 0.6528], ["Zn", 0.6715, 0.1416, 0.7171], ["O", 0.6885, 0.1303, 0.8914], ["Y", 0.4002, 0.037, 0.7524], ["Zn", 0.7109, 0.8497, 0.8245], ["Zn", 0.1717, 0.4961, 0.9423], ["Zn", 0.4139, 0.2188, 0.8151], ["Y", 0.2396, 0.8371, 0.822], ["O", 0.5505, 0.9556, 0.7396], ["O", 0.8309, 0.2482, 0.7455], ["O", 0.7441, 0.7601, 0.8538], ["Zn", 0.3436, 0.9909, 0.9452], ["O", 0.8643, 0.389, 0.8015], ["O", 0.6731, 0.8416, 0.6255], ["O", 0.6689, 0.3429, 0.63], ["O", 0.0233, 0.5088, 0.9626], ["Zn", 0.5505, 0.3415, 0.7299], ["O", 0.1517, 0.3065, 0.6256], ["Y", 0.0008, 0.1713, 0.9312], ["O", 0.8314, 0.5321, 0.8595], ["O", 0.6978, 0.4725, 0.7559], ["Zn", 0.9515, 0.5578, 0.8252], ["O", 0.3643, 0.1674, 0.9621], ["O", 0.3969, 0.8694, 0.8524], ["O", 0.3447, 0.6859, 0.6262], ["O", 0.16, 0.8595, 0.9598], ["O", 0.1847, 0.0024, 0.7561], ["O", 0.3005, 0.3081, 0.8056], ["O", 0.7972, 0.6544, 0.6299], ["O", 0.092, 0.5915, 0.7455], ["Zn", 0.1083, 0.7631, 0.7626], ["Zn", 0.9001, 0.7221, 0.8692], ["Y", 0.8524, 0.3739, 0.652], ["O", 0.6189, 0.8894, 0.6753], ["Y", 0.4558, 0.7892, 0.7052], ["O", 0.8359, 0.1994, 0.6261], ["O", 0.655, 0.6233, 0.905], ["O", 0.8394, 0.6755, 0.9602], ["O", 0.4013, 0.546, 0.8526], ["O", 0.5205, 0.4914, 0.9598], ["Y", 0.6403, 0.6877, 0.6586], ["Y", 0.9789, 0.7697, 0.6542], ["Y", 0.3537, 0.4382, 0.7104], ["O", 0.3099, 0.3292, 0.6716], ["O", 0.6507, 0.8364, 0.9611], ["O", 0.9683, 0.9746, 0.6293], ["O", 0.8279, 0.1771, 0.9601], ["O", 0.2598, 0.0552, 0.8355], ["O", 0.8341, 0.777, 0.6881], ["Y", 0.1839, 0.1999, 0.7663], ["O", 0.1462, 0.9682, 0.6782], ["O", 0.0198, 0.7427, 0.803], ["Zn", 0.2604, 0.3594, 0.8809], ["O", 0.0941, 0.3551, 0.7776], ["Y", 0.2098, 0.4462, 0.8209], ["Zn", 0.2368, 0.5498, 0.7608], ["Zn", 0.6808, 0.355, 0.79], ["O", 0.7384, 0.3931, 0.923], ["O", 0.5085, 0.1754, 0.7861], ["O", 0.2769, 0.7976, 0.6908], ["O", 0.374, 0.6007, 0.7936]]}, "structure_after_r2scan": {"lattice_angstrom": [[9.567, 5.524, 0.0], [-9.567, 5.524, 0.0], [0.0, 0.0, 47.629]], "sites_fractional": [["Ga", 0.0024, 0.5055, 0.5907], ["Ga", 0.1659, 0.8327, 0.5882], ["Ga", 0.9924, 0.9958, 0.5892], ["Ga", 0.1615, 0.3275, 0.5887], ["Ga", 0.3322, 0.6678, 0.5881], ["Ga", 0.3334, 0.1618, 0.5902], ["Ga", 0.498, 0.5015, 0.5899], ["Ga", 0.669, 0.8342, 0.5863], ["Ga", 0.5015, 0.0018, 0.5893], ["Ga", 0.6676, 0.3339, 0.5902], ["Ga", 0.8279, 0.6637, 0.5904], ["Ga", 0.8346, 0.1727, 0.5877], ["N", 0.1666, 0.6675, 0.5752], ["N", 0.3341, 0.9993, 0.5756], ["N", 0.1661, 0.1612, 0.5763], ["N", 0.3308, 0.498, 0.5761], ["N", 0.5003, 0.8346, 0.5752], ["N", 0.4984, 0.3328, 0.5773], ["N", 0.6642, 0.6641, 0.5752], ["N", 0.8327, 0.0044, 0.5745], ["N", 0.6648, 0.1683, 0.5755], ["N", 0.8327, 0.5001, 0.5763], ["N", 0.9958, 0.8301, 0.5761], ["N", 0.0018, 0.3391, 0.5753], ["Ga", 0.1661, 0.6662, 0.5345], ["Ga", 0.3336, 0.0002, 0.5347], ["Ga", 0.1669, 0.1657, 0.5351], ["Ga", 0.3332, 0.4997, 0.5349], ["Ga", 0.4998, 0.8339, 0.5344], ["Ga", 0.4999, 0.3332, 0.5355], ["Ga", 0.6666, 0.6656, 0.5345], ["Ga", 0.8338, 0.0011, 0.5341], ["Ga", 0.6661, 0.167, 0.5347], ["Ga", 0.8335, 0.5001, 0.5353], ["Ga", 0.999, 0.8326, 0.535], ["Ga", 0.0006, 0.335, 0.5347], ["N", 0.0, 0.5, 0.5211], ["N", 0.1667, 0.8333, 0.5211], ["N", 0.0, 0.0, 0.5211], ["N", 0.1667, 0.3333, 0.5211], ["N", 0.3333, 0.6667, 0.5211], ["N", 0.3333, 0.1667, 0.5211], ["N", 0.5, 0.5, 0.5211], ["N", 0.6667, 0.8333, 0.5211], ["N", 0.5, 0.0, 0.5211], ["N", 0.6667, 0.3333, 0.5211], ["N", 0.8333, 0.6667, 0.5211], ["N", 0.8333, 0.1667, 0.5211], ["Ga", 0.0, 0.5, 0.48], ["Ga", 0.1667, 0.8333, 0.48], ["Ga", 0.0, 0.0, 0.48], ["Ga", 0.1667, 0.3333, 0.48], ["Ga", 0.3333, 0.6667, 0.48], ["Ga", 0.3333, 0.1667, 0.48], ["Ga", 0.5, 0.5, 0.48], ["Ga", 0.6667, 0.8333, 0.48], ["Ga", 0.5, 0.0, 0.48], ["Ga", 0.6667, 0.3333, 0.48], ["Ga", 0.8333, 0.6667, 0.48], ["Ga", 0.8333, 0.1667, 0.48], ["N", 0.1667, 0.6667, 0.4666], ["N", 0.3333, 1.0, 0.4666], ["N", 0.1667, 0.1667, 0.4666], ["N", 0.3333, 0.5, 0.4666], ["N", 0.5, 0.8333, 0.4666], ["N", 0.5, 0.3333, 0.4666], ["N", 0.6667, 0.6667, 0.4666], ["N", 0.8333, 1.0, 0.4666], ["N", 0.6667, 0.1667, 0.4666], ["N", 0.8333, 0.5, 0.4666], ["N", 0.0, 0.8333, 0.4666], ["N", 1.0, 0.3333, 0.4666], ["Ga", 0.1667, 0.6667, 0.4255], ["Ga", 0.3333, 1.0, 0.4255], ["Ga", 0.1667, 0.1667, 0.4255], ["Ga", 0.3333, 0.5, 0.4255], ["Ga", 0.5, 0.8333, 0.4255], ["Ga", 0.5, 0.3333, 0.4255], ["Ga", 0.6667, 0.6667, 0.4255], ["Ga", 0.8333, 1.0, 0.4255], ["Ga", 0.6667, 0.1667, 0.4255], ["Ga", 0.8333, 0.5, 0.4255], ["Ga", 0.0, 0.8333, 0.4255], ["Ga", 1.0, 0.3333, 0.4255], ["N", 0.0, 0.5, 0.4121], ["N", 0.1667, 0.8333, 0.4121], ["N", 0.0, 0.0, 0.4121], ["N", 0.1667, 0.3333, 0.4121], ["N", 0.3333, 0.6667, 0.4121], ["N", 0.3333, 0.1667, 0.4121], ["N", 0.5, 0.5, 0.4121], ["N", 0.6667, 0.8333, 0.4121], ["N", 0.5, 0.0, 0.4121], ["N", 0.6667, 0.3333, 0.4121], ["N", 0.8333, 0.6667, 0.4121], ["N", 0.8333, 0.1667, 0.4121], ["Ga", 0.0, 0.5, 0.371], ["Ga", 0.1667, 0.8333, 0.371], ["Ga", 0.0, 0.0, 0.371], ["Ga", 0.1667, 0.3333, 0.371], ["Ga", 0.3333, 0.6667, 0.371], ["Ga", 0.3333, 0.1667, 0.371], ["Ga", 0.5, 0.5, 0.371], ["Ga", 0.6667, 0.8333, 0.371], ["Ga", 0.5, 0.0, 0.371], ["Ga", 0.6667, 0.3333, 0.371], ["Ga", 0.8333, 0.6667, 0.371], ["Ga", 0.8333, 0.1667, 0.371], ["N", 0.1667, 0.6667, 0.3575], ["N", 0.3333, 1.0, 0.3575], ["N", 0.1667, 0.1667, 0.3575], ["N", 0.3333, 0.5, 0.3575], ["N", 0.5, 0.8333, 0.3575], ["N", 0.5, 0.3333, 0.3575], ["N", 0.6667, 0.6667, 0.3575], ["N", 0.8333, 1.0, 0.3575], ["N", 0.6667, 0.1667, 0.3575], ["N", 0.8333, 0.5, 0.3575], ["N", 0.0, 0.8333, 0.3575], ["N", 1.0, 0.3333, 0.3575], ["H", 0.3333, 1.0, 0.3361], ["H", 0.1667, 0.1667, 0.3361], ["H", 0.3333, 0.5, 0.3361], ["H", 0.5, 0.8333, 0.3361], ["H", 0.6667, 0.6667, 0.3361], ["H", 0.6667, 0.1667, 0.3361], ["H", 0.8333, 0.5, 0.3361], ["H", 0.0, 0.8333, 0.3361], ["H", 1.0, 0.3333, 0.3361], ["Ga", 0.0077, 0.5038, 0.0002], ["Ga", 0.1649, 0.8345, 0.9981], ["Ga", 0.0016, 0.0034, 0.0006], ["Ga", 0.1708, 0.3323, 0.9988], ["Ga", 0.334, 0.6677, 0.9991], ["Ga", 0.3343, 0.1622, 1.0], ["Ga", 0.5033, 0.5005, 0.9996], ["Ga", 0.666, 0.8347, 0.9992], ["Ga", 0.499, 0.9969, 0.0001], ["Ga", 0.6672, 0.3327, 0.0072], ["Ga", 0.8343, 0.6698, 0.999], ["Ga", 0.8355, 0.1669, 0.9995], ["N", 0.1697, 0.6715, 0.0133], ["N", 0.3333, 0.9974, 0.0136], ["N", 0.1713, 0.1682, 0.0136], ["N", 0.336, 0.4996, 0.0129], ["N", 0.4997, 0.8323, 0.0138], ["N", 0.5004, 0.3333, 0.0139], ["N", 0.6676, 0.6675, 0.013], ["N", 0.8322, 0.0008, 0.0134], ["N", 0.6682, 0.1659, 0.0137], ["N", 0.836, 0.5018, 0.0128], ["N", 0.9995, 0.8339, 0.0133], ["N", 0.0032, 0.3327, 0.013], ["Ga", 0.1682, 0.6687, 0.0541], ["Ga", 0.3327, 0.9989, 0.0542], ["Ga", 0.1672, 0.1673, 0.0543], ["Ga", 0.3333, 0.5, 0.0539], ["Ga", 0.4997, 0.8325, 0.0543], ["Ga", 0.4979, 0.3334, 0.0552], ["Ga", 0.6668, 0.6673, 0.054], ["Ga", 0.8328, 0.9996, 0.0542], ["Ga", 0.6668, 0.1644, 0.0552], ["Ga", 0.8358, 0.5026, 0.0549], ["Ga", 0.0006, 0.8337, 0.0541], ["Ga", 0.0009, 0.3329, 0.054], ["N", 0.0, 0.5, 0.068], ["N", 0.1667, 0.8333, 0.068], ["N", 0.0, 0.0, 0.068], ["N", 0.1667, 0.3333, 0.068], ["N", 0.3333, 0.6667, 0.068], ["N", 0.3333, 0.1667, 0.068], ["N", 0.5, 0.5, 0.068], ["N", 0.6667, 0.8333, 0.068], ["N", 0.5, 0.0, 0.068], ["N", 0.6667, 0.3333, 0.068], ["N", 0.8333, 0.6667, 0.068], ["N", 0.8333, 0.1667, 0.068], ["Ga", 0.0, 0.5, 0.1091], ["Ga", 0.1667, 0.8333, 0.1091], ["Ga", 0.0, 0.0, 0.1091], ["Ga", 0.1667, 0.3333, 0.1091], ["Ga", 0.3333, 0.6667, 0.1091], ["Ga", 0.3333, 0.1667, 0.1091], ["Ga", 0.5, 0.5, 0.1091], ["Ga", 0.6667, 0.8333, 0.1091], ["Ga", 0.5, 0.0, 0.1091], ["Ga", 0.6667, 0.3333, 0.1091], ["Ga", 0.8333, 0.6667, 0.1091], ["Ga", 0.8333, 0.1667, 0.1091], ["N", 0.1667, 0.6667, 0.1225], ["N", 0.3333, 1.0, 0.1225], ["N", 0.1667, 0.1667, 0.1225], ["N", 0.3333, 0.5, 0.1225], ["N", 0.5, 0.8333, 0.1225], ["N", 0.5, 0.3333, 0.1225], ["N", 0.6667, 0.6667, 0.1225], ["N", 0.8333, 1.0, 0.1225], ["N", 0.6667, 0.1667, 0.1225], ["N", 0.8333, 0.5, 0.1225], ["N", 0.0, 0.8333, 0.1225], ["N", 1.0, 0.3333, 0.1225], ["Ga", 0.1667, 0.6667, 0.1636], ["Ga", 0.3333, 1.0, 0.1636], ["Ga", 0.1667, 0.1667, 0.1636], ["Ga", 0.3333, 0.5, 0.1636], ["Ga", 0.5, 0.8333, 0.1636], ["Ga", 0.5, 0.3333, 0.1636], ["Ga", 0.6667, 0.6667, 0.1636], ["Ga", 0.8333, 1.0, 0.1636], ["Ga", 0.6667, 0.1667, 0.1636], ["Ga", 0.8333, 0.5, 0.1636], ["Ga", 0.0, 0.8333, 0.1636], ["Ga", 1.0, 0.3333, 0.1636], ["N", 0.0, 0.5, 0.177], ["N", 0.1667, 0.8333, 0.177], ["N", 0.0, 0.0, 0.177], ["N", 0.1667, 0.3333, 0.177], ["N", 0.3333, 0.6667, 0.177], ["N", 0.3333, 0.1667, 0.177], ["N", 0.5, 0.5, 0.177], ["N", 0.6667, 0.8333, 0.177], ["N", 0.5, 0.0, 0.177], ["N", 0.6667, 0.3333, 0.177], ["N", 0.8333, 0.6667, 0.177], ["N", 0.8333, 0.1667, 0.177], ["Ga", 0.0, 0.5, 0.2181], ["Ga", 0.1667, 0.8333, 0.2181], ["Ga", 0.0, 0.0, 0.2181], ["Ga", 0.1667, 0.3333, 0.2181], ["Ga", 0.3333, 0.6667, 0.2181], ["Ga", 0.3333, 0.1667, 0.2181], ["Ga", 0.5, 0.5, 0.2181], ["Ga", 0.6667, 0.8333, 0.2181], ["Ga", 0.5, 0.0, 0.2181], ["Ga", 0.6667, 0.3333, 0.2181], ["Ga", 0.8333, 0.6667, 0.2181], ["Ga", 0.8333, 0.1667, 0.2181], ["N", 0.1667, 0.6667, 0.2316], ["N", 0.3333, 1.0, 0.2316], ["N", 0.1667, 0.1667, 0.2316], ["N", 0.3333, 0.5, 0.2316], ["N", 0.5, 0.8333, 0.2316], ["N", 0.5, 0.3333, 0.2316], ["N", 0.6667, 0.6667, 0.2316], ["N", 0.8333, 1.0, 0.2316], ["N", 0.6667, 0.1667, 0.2316], ["N", 0.8333, 0.5, 0.2316], ["N", 0.0, 0.8333, 0.2316], ["N", 1.0, 0.3333, 0.2316], ["H", 0.3333, 1.0, 0.253], ["H", 0.1667, 0.1667, 0.253], ["H", 0.3333, 0.5, 0.253], ["H", 0.5, 0.8333, 0.253], ["H", 0.6667, 0.6667, 0.253], ["H", 0.6667, 0.1667, 0.253], ["H", 0.8333, 0.5, 0.253], ["H", 0.0, 0.8333, 0.253], ["H", 1.0, 0.3333, 0.253], ["O", 0.1676, 0.8353, 0.6268], ["Y", 0.3238, 0.9475, 0.6564], ["Zn", 0.8614, 0.3581, 0.9459], ["O", 0.6821, 0.7159, 0.7883], ["O", 0.1807, 0.3285, 0.9595], ["Zn", 0.9504, 0.4143, 0.765], ["Y", 0.9901, 0.2366, 0.7124], ["O", 0.4072, 0.337, 0.7512], ["O", 0.8388, 0.964, 0.9149], ["O", 0.001, 0.0206, 0.9629], ["Y", 0.3366, 0.664, 0.8746], ["Y", 0.6555, 0.0015, 0.9331], ["Zn", 0.5068, 0.8311, 0.6393], ["O", 0.0416, 0.8536, 0.8903], ["O", 0.4142, 0.3091, 0.8865], ["Y", 0.5173, 0.7932, 0.7763], ["Y", 0.8106, 0.0317, 0.6526], ["O", 0.4991, 0.9935, 0.6285], ["Y", 0.3523, 0.3084, 0.9348], ["O", 0.9979, 0.0364, 0.8031], ["Y", 0.8201, 0.3455, 0.8874], ["O", 0.1654, 0.2078, 0.7233], ["O", 0.4147, 0.6184, 0.7396], ["O", 0.3251, 0.8239, 0.7807], ["O", 0.12, 0.2622, 0.8526], ["O", 0.5934, 0.4412, 0.6959], ["O", 0.9263, 0.0135, 0.7506], ["O", 0.1585, 0.5991, 0.8391], ["O", 0.4948, 0.5043, 0.6296], ["O", 0.457, 0.6001, 0.6816], ["Y", 0.4987, 0.6579, 0.9366], ["Zn", 0.138, 0.1284, 0.8306], ["O", 0.0034, 0.5279, 0.6294], ["O", 0.3706, 0.9939, 0.9051], ["O", 0.5821, 0.4026, 0.8216], ["O", 0.5108, 0.1433, 0.7162], ["Zn", 0.6991, 0.5319, 0.9371], ["Y", 0.574, 0.4965, 0.8638], ["O", 0.9363, 0.5428, 0.6872], ["Y", 0.9826, 0.8577, 0.9366], ["Y", 0.021, 0.9472, 0.713], ["O", 0.9519, 0.7536, 0.7419], ["O", 0.9732, 0.0751, 0.6834], ["O", 0.3013, 0.5012, 0.9097], ["Y", 0.2773, 0.488, 0.6519], ["O", 0.5062, 0.0021, 0.962], ["Zn", 0.1219, 0.5941, 0.7026], ["O", 0.156, 0.4395, 0.695], ["O", 0.983, 0.3524, 0.9128], ["O", 0.684, 0.9574, 0.8034], ["Y", 0.146, 0.1261, 0.6516], ["Y", 0.9118, 0.8322, 0.7804], ["O", 0.8024, 0.1932, 0.6856], ["Y", 0.245, 0.0536, 0.8835], ["Zn", 0.5098, 0.988, 0.8798], ["Y", 0.5158, 0.4846, 0.7854], ["Zn", 0.7171, 0.8165, 0.8915], ["O", 0.5289, 0.8095, 0.9013], ["Y", 0.8676, 0.1226, 0.7823], ["O", 0.3302, 0.6499, 0.961], ["Y", 0.8048, 0.5769, 0.7164], ["O", 0.3402, 0.146, 0.6306], ["O", 0.1662, 0.1558, 0.911], ["Y", 0.501, 0.3393, 0.653], ["Zn", 0.6768, 0.1241, 0.7179], ["O", 0.6847, 0.1267, 0.892], ["Y", 0.4107, 0.0229, 0.7548], ["Zn", 0.7132, 0.8341, 0.8248], ["Zn", 0.1669, 0.493, 0.9419], ["Zn", 0.4175, 0.2067, 0.8176], ["Y", 0.2436, 0.8289, 0.8221], ["O", 0.5557, 0.936, 0.7401], ["O", 0.8373, 0.2332, 0.7458], ["O", 0.7426, 0.7474, 0.8549], ["Zn", 0.3418, 0.9887, 0.9452], ["O", 0.8718, 0.3799, 0.8024], ["O", 0.6733, 0.8356, 0.625], ["O", 0.6682, 0.3364, 0.6295], ["O", 0.0192, 0.5066, 0.9624], ["Zn", 0.5547, 0.3195, 0.7312], ["O", 0.1548, 0.3075, 0.6268], ["Y", 0.9975, 0.1679, 0.9314], ["O", 0.8381, 0.5268, 0.86], ["O", 0.6974, 0.4547, 0.7575], ["Zn", 0.9577, 0.5494, 0.8259], ["O", 0.3605, 0.1656, 0.962], ["O", 0.3999, 0.8596, 0.8522], ["O", 0.3405, 0.673, 0.6269], ["O", 0.1576, 0.8585, 0.9598], ["O", 0.1902, 0.9772, 0.7575], ["O", 0.3004, 0.2908, 0.8058], ["O", 0.8099, 0.6597, 0.6293], ["O", 0.0982, 0.5794, 0.7465], ["Zn", 0.1158, 0.7542, 0.7626], ["Zn", 0.9002, 0.7154, 0.8695], ["Y", 0.8442, 0.3565, 0.6527], ["O", 0.6215, 0.8752, 0.6751], ["Y", 0.46, 0.7721, 0.7053], ["O", 0.8391, 0.1971, 0.6258], ["O", 0.6462, 0.6146, 0.9057], ["O", 0.8368, 0.6764, 0.9604], ["O", 0.398, 0.5342, 0.8528], ["O", 0.5169, 0.4897, 0.9601], ["Y", 0.6598, 0.6875, 0.6579], ["Y", 0.9896, 0.7182, 0.6543], ["Y", 0.3586, 0.417, 0.7118], ["O", 0.3119, 0.3142, 0.6719], ["O", 0.6468, 0.8335, 0.9611], ["O", 0.9654, 0.9912, 0.6272], ["O", 0.8252, 0.1731, 0.9602], ["O", 0.2598, 0.0419, 0.8366], ["O", 0.8427, 0.749, 0.6875], ["Y", 0.1855, 0.1753, 0.7665], ["O", 0.1446, 0.9472, 0.6772], ["O", 0.0247, 0.73, 0.803], ["Zn", 0.2543, 0.3494, 0.8814], ["O", 0.0962, 0.3377, 0.7768], ["Y", 0.2097, 0.4317, 0.8209], ["Zn", 0.2411, 0.534, 0.7611], ["Zn", 0.6869, 0.3427, 0.7924], ["O", 0.7358, 0.3914, 0.9237], ["O", 0.5129, 0.1628, 0.7885], ["O", 0.2781, 0.7716, 0.6883], ["O", 0.3755, 0.5805, 0.7935]]}, "definitions": "The barrier for holes is the channel's valence edge less the insulator's, and that for electrons is the insulator's conduction edge less the channel's. By our own rule, the glass's valence edge passes over one filled level for every 20 anions, which in oxides usually puts it 0.2 to 0.7 eV under the highest, and with nitrogen can put it further. Its conduction edge passes over up to as many empty levels that are spread over fewer than ten atoms.", "run_times": ["r²SCAN and HSE06 on the channel's crystal (4 atoms): 11 s on 16 vCPUs (Intel Xeon).", "melt, quench and vibrations of the glass with PET-MAD, 6 runs (108 atoms): 1,004 to 2,085 s each on 4 vCPUs (AMD EPYC, Intel Xeon).", "r²SCAN relaxation of the glass in the DFT code, 6 runs (108 atoms): 96 to 757 s each on 16 vCPUs (AMD EPYC, Intel Xeon).", "levels of the glass in the DFT code, once with HSE06 and twice with dielectric-dependent PBE0, 6 runs (108 atoms): 250 to 491 s each on 16 vCPUs (AMD EPYC, Intel Xeon).", "melt and quench of the insulator on the channel with PET-MAD, 10 runs (292 atoms): 1,093 to 6,778 s each on 16 vCPUs (AMD EPYC, Intel Xeon).", "r²SCAN relaxation of the stack in the DFT code, 10 runs (382 atoms): 289 to 1,125 s each on 16 vCPUs (AMD EPYC, Intel Xeon)."]}